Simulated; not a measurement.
{"property": "capture of carriers at a defect's level", "host": "monoclinic HfO₂", "formula": "HfO2", "space_group": "P2_1/c", "defect": "Sr on a site of Hf next to Sr on a site of Hf", "symbol": "Sr_Hf–Sr_Hf", "level": "(-1/-2)", "series": ["Capture at the levels of Sr_Hf–Sr_Hf in monoclinic HfO₂", "Capture at the (-1/-2) level of Sr_Hf in monoclinic HfO₂, alone and with a neighbouring defect"], "method": "Every value is calculated by DFT, and not measured, in our plane-wave PAW DFT code. Each is under its method's name: the screened hybrid HSE06; DD-r²SCAN, which is r²SCAN with a share of 1/ε∞ = 0.22 of unscreened exact exchange; the middle-range hybrid HISS; or plain r²SCAN, whose gap is too narrow. The cell has 144 sites, on r²SCAN's lattice, with one mean-value k-point and smooth cutoffs centred on 510 eV (HSE06 and HISS) and 540 eV (DD-r²SCAN and r²SCAN). Each charge's start came from a search of many sites, shapes and spins in r²SCAN and HSE06, on an earlier build. HSE06 relaxed those starts. To find two states that a downhill path joins, one charge's structure is then given the other charge and relaxed. Each method relaxed both states at those spins, and followed each along the line through the minima, with closed shells kept unpolarised. Lower electronic states were searched for at both minima's structures, and not at the other points. The points take a looser SCF tolerance than the default, which moved a test's energy by under 0.2 meV. Where the carrier leaves its orbital on the defect, the difference of the two curves is extended as a straight line. Levels have Kumagai and Oba's correction (Phys. Rev. B 89, 195205), and count from that method's own band edges. The ions beyond the cell are added, as a second vibration that a point charge displaces, to the relaxation energies, Huang–Rhys factors, light, barriers and cross-sections. Cross-sections follow Alkauskas, Yan and Van de Walle (Phys. Rev. B 90, 075202), on each method's anharmonic curves. All take HSE06's electron–phonon coupling with the bands within 26 meV of the edge, uncorrected for the cell's charge, and a point charge's Sommerfeld factor at HSE06's harmonic mean mass. That analysis is by our own code. There is no spin–orbit coupling, dispersion term, vibrational entropy or narrowing of the gap by vibrations.", "lab_check": {"result": "This kind missed most of the marks that were set before it was compared with measurements. Only its levels passed. The figures are HSE06's, mostly for Si, Ge and GaN, and no gate oxide or silicon nitride was checked.", "levels": "Passed in HSE06 and DD-r²SCAN, and missed in the other two. 55 of 57 were found, and missed by 0.13 eV on average (10% of the gap), and by up to 0.67. DD-r²SCAN's missed by 0.13, HISS's by 0.18 and r²SCAN's by 0.28. Differences within a host missed by 0.14 eV, which is 90% of their mean size, though those over 0.2 eV had the right sign in 93% of pairs. The only three in oxides (Ga₂O₃ and ZnO) were all about 0.4 eV too shallow (34 to 71% of their depth). HSE06's gaps of GaN and AlN are 8% too narrow, and the other hybrids' 5 to 16% too wide. Oxides' gaps may be further off.", "relaxation_energies": "Missed. 20 were too large by 0.17 eV on average (53% of the measured mean), as an offset and not a factor, and the other hybrids' were larger still. In GaN about 0.07 eV of that comes from how the measured ones are defined. Changes within a host were good to 28%, and those over 0.1 eV had the right sign in 96% of pairs. Ten phonon energies were 37% too low, largely as they leave out the ions beyond the cell.", "light": "Missed. All 16 energies were too low, by 0.45 eV on average (17%; DD-r²SCAN's missed by 12% and HISS's by 11%) and by up to 1.3 in ZnO, though changes over 0.2 eV within a host all had the right sign. Ten widths in GaN were within 11% on average, but their order was unreliable.", "cross_sections": "Missed badly. 30 of 44 got a value. The 16 that release under three times their relaxation energy were off by a median factor of 10, and by up to 10⁵. The other 14 were off by a median factor of about 6,000, and by up to 10¹⁰ or more, nearly all too low, as were all 7 at attractive centres.", "barriers": "Missed. The cross-sections' own had a value for only 11, which missed by 0.02 eV on average, or as much as their size. Of the 16 classical barriers on the curves, 8 were under 0.1 eV, and the rest were 0.12 to 2.3 eV. So a high barrier or a small cross-section here doesn't show that the real capture is slow."}, "known_error": "A random sample, of 69 levels of 25 defects, was repeated in HSE06 in a cell about twice as large, at one k-point. In gaps over 2 eV the levels moved by 0.3% of the gap on average, the relaxation energies by 1.5% of their mean and the barriers by 5% of theirs. In narrower gaps those were 1.3%, 7% and 27%, the last mostly in a few cases. Cross-sections typically moved under twofold, but at worst by over 10⁵ (in Ge). By the later, fuller set of those repeats, about one in nine distances between the minima, and one in seven Huang–Rhys factors, moved by 10% or more. Searching 26 crossings in all coordinates changed their barriers by about 20% of their mean, and lowered 5 by over 0.1 eV. In a small cell, VASP's HSE06 repeated 172 sums of the two relaxation energies to 0.3% of their mean in the wider gaps, and to 0.5% in the narrower. In one more it ended in another electronic state, and was 55% higher. A barrier that rests on an extended curve is rough. Searching 61 defects again, with three times the random moves, found a lower state at 7 of their 183 stable charges (4%).", "definitions": "Q is the mass-weighted distance along the straight line from the higher charge's minimum (x = 0) to the lower's (x = 1). A charge's relaxation energy is its energy at the other's structure above its own minimum. Its phonon energy is from the cell's curvature along Q about that minimum, and its Huang–Rhys factor counts the phonons in its relaxation. A barrier on the curves is the least classical energy at which the two states meet, with the carrier at its band's edge. Tunnelling or a crossing off the line can make a real activation energy far lower, and a repulsive centre's field adds to it. Marcus's is (released − λ)²/4λ, for the mean relaxation energy λ, where the two are within twofold. A capture is inverted if it releases more than the final charge's relaxation energy. Light's energies are vertical ones, between the level and that band's edge. They're given where they lie in the gap and both charges keep the carrier on the defect, and don't show that it glows. A width is at half height, for a Gaussian. It takes one vibration along the line for all those in the cell, and so is narrower than they would give wherever soft and stiff ones both take part. A cross-section is for direct capture by many phonons alone, into one final structure, and is the coefficient over √(3kT/m), with the density-of-states mass. It leaves out capture through excited or hydrogen-like states, other vibrations, Auger capture and light, so a real one can be far larger. The carrier is taken to be in its band, though many oxides trap holes by themselves. A host's atom between the sites, with an empty site beside it, has sometimes just swung aside by about 1 Å, with its bonds whole. A small v is a vacancy.", "notes_with_values_in_HSE06_unless_they_name_another_method": ["In this host HSE06 traps a hole with no defect, about 0.11 eV from its band's edge. So a defect binds one only by as much as its level is deeper than that."], "band_gap_eV": {"HSE06": 5.72, "DD-r²SCAN": 6.58, "HISS": 6.58, "r²SCAN": 4.59}, "level_above_valence_band_eV": {"HSE06": 1.13, "DD-r²SCAN": 1.53, "HISS": 1.61, "r²SCAN": 0.49}, "distance_between_the_minima_u½Å": {"HSE06": 3.09, "DD-r²SCAN": 3.1, "HISS": 3.15, "r²SCAN": 2.8}, "longest_move_of_an_atom_Å": {"HSE06": 0.18, "HISS": 0.15, "r²SCAN": 0.29}, "part_of_each_relaxation_energy_from_ions_beyond_the_cell_eV": 0.28, "states": [{"charge": -1, "net_spin_μB": 1, "structure_in_HSE06": "One O lies between the sites, with 1 O at 1.31 Å, 1 Hf at 2.23 Å and 2 Sr at 2.52 to 2.57 Å. One Sr lies on a 7-fold site of Hf, with 7 O at 2.28 to 2.57 Å. One Sr lies on a 7-fold site of Hf, with 7 O at 2.24 to 2.53 Å. A 3-fold site of O is empty, 1.94 Å from the O, 1.94 Å from the Sr and 2.11 Å from the Sr.", "relaxation_is_a_rough_one_from_an_extended_curve_in": "HSE06, DD-r²SCAN and r²SCAN", "relaxation_energy_eV": {"HSE06": 1.19, "DD-r²SCAN": 1.29, "HISS": 1.45, "r²SCAN": 0.98}, "phonon_energy_meV": {"HSE06": 31, "DD-r²SCAN": 32, "HISS": 34, "r²SCAN": 25}, "Huang_Rhys_factor": {"HSE06": 32.0, "DD-r²SCAN": 35.0, "HISS": 38.0, "r²SCAN": 31.0}}, {"charge": -2, "net_spin_μB": 0, "structure_in_HSE06": "One O lies between the sites, with 1 O at 1.45 Å, 1 Hf at 2.15 Å and 2 Sr at 2.38 to 2.45 Å. One Sr lies on a 7-fold site of Hf, with 7 O at 2.28 to 2.48 Å. One Sr lies on a 7-fold site of Hf, with 7 O at 2.27 to 2.50 Å. A 3-fold site of O is empty, 1.79 Å from the O, 1.89 Å from the Sr and 2.12 Å from the Sr.", "relaxation_energy_eV": {"HSE06": 1.4, "DD-r²SCAN": 1.46, "HISS": 1.55, "r²SCAN": 1.13}, "phonon_energy_meV": {"HSE06": 31, "DD-r²SCAN": 31, "HISS": 32, "r²SCAN": 30}, "Huang_Rhys_factor": {"HSE06": 40.0, "DD-r²SCAN": 41.0, "HISS": 43.0, "r²SCAN": 31.0}}], "electron_capture": {"reaction": "Sr_Hf–Sr_Hf(-1) + e⁻ → Sr_Hf–Sr_Hf(-2)", "centre": "repulsive", "energy_released_eV": {"HSE06": 4.59, "DD-r²SCAN": 5.05, "HISS": 4.97, "r²SCAN": 4.09}, "barrier_on_the_curves_eV": {"DD-r²SCAN": "over 2.5"}, "Marcus's_barrier_eV": {"HSE06": 2.09, "DD-r²SCAN": 2.46, "HISS": 2.02, "r²SCAN": 2.18}, "emitted_light_eV": {"HSE06": 3.19, "DD-r²SCAN": 3.6, "HISS": 3.42, "r²SCAN": 2.96}, "its_width_at_0_K_eV": {"HSE06": 0.58, "DD-r²SCAN": 0.59, "HISS": 0.6, "r²SCAN": 0.54}, "absorbed_light_that_frees_the_carrier_eV": {"HISS": 6.42}, "doubts_on_the_cross_section": "In HSE06 the capture releases over three times its relaxation energy, where one vibration gives far too little, and other routes usually take over.", "direct_multiphonon_cross_section_at_300_K_cm²": {"HSE06": "under 1e-24", "DD-r²SCAN": "under 1e-24", "HISS": "under 1e-24", "r²SCAN": "under 1e-24"}, "in_HSE06": {"coupling_eV_per_u½Å": 0.0063, "coupling_taken_at": "Sr_Hf–Sr_Hf(-1)", "Sommerfeld_factor_at_300_K": 0.009}}, "hole_capture": {"reaction": "Sr_Hf–Sr_Hf(-2) + h⁺ → Sr_Hf–Sr_Hf(-1)", "centre": "attractive", "energy_released_eV": {"HSE06": 1.13, "DD-r²SCAN": 1.53, "HISS": 1.61, "r²SCAN": 0.49}, "barrier_rests_on_an_extended_curve_in": "HSE06, DD-r²SCAN, HISS and r²SCAN", "barrier_on_the_curves_eV": {"HSE06": 0.0, "DD-r²SCAN": 0.01, "HISS": 0.01, "r²SCAN": 0.06}, "Marcus's_barrier_eV": {"HSE06": 0.01, "DD-r²SCAN": 0.0, "HISS": 0.0, "r²SCAN": 0.08}, "absorbed_light_that_frees_the_carrier_eV": {"HSE06": 2.53, "DD-r²SCAN": 2.98, "HISS": 3.15, "r²SCAN": 1.62}, "doubts_on_the_cross_section": "A value over 1.4e-14 cm² passes what s-wave scattering allows at 300 K, so it only shows that the capture is very fast.", "direct_multiphonon_cross_section_at_300_K_cm²": {"HSE06": 2.6e-14, "DD-r²SCAN": 2e-14, "HISS": 2.4e-14, "r²SCAN": 2e-15}, "its_range_among_the_hybrids_in_decades": 0.1, "in_HSE06": {"coupling_eV_per_u½Å": 0.005, "coupling_taken_at": "Sr_Hf–Sr_Hf(-1)", "Sommerfeld_factor_at_300_K": 30.0, "coefficient_at_300_K_cm³_per_s": 1.7e-07, "cross_section_cm²": {"150 K": 6e-14, "450 K": 1.5e-14}, "its_activation_energy_near_300_K_eV": -0.03}}, "agreement_between_methods": {"the_level_lies": {"in the gap's lower half": "HSE06, DD-r²SCAN, HISS and r²SCAN"}, "the_lower_barrier_on_the_curves_is": {"the hole's": "HSE06, DD-r²SCAN, HISS and r²SCAN"}, "the_electron's_capture_is": {"inverted": "HSE06, DD-r²SCAN, HISS and r²SCAN"}, "the_hole's_capture_is": {"not inverted": "HSE06 and r²SCAN", "inverted": "DD-r²SCAN and HISS"}, "range_of_λ_among_the_hybrids_as_percent_of_its_mean": 14}, "atoms_in_HSE06": {"orbital_that_takes_the_carrier": "By Löwdin's projections at x = 0.5 and one k-point, which can make like atoms differ, it has 46% on O1 (mostly p), 29% on O2 (mostly p) and 7% on O11 (mostly p), and 3% on the half of the atoms that is furthest from the defect.", "bonds_and_near_distances_that_change_most_Å_from_-1_to_-2": ["O1–Sr2 2.516 → 2.380", "O2–O1 1.314 → 1.449", "Hf1–O2 2.252 → 2.123", "O2–Sr2 2.527 → 2.407", "O1–Sr1 2.568 → 2.455", "Hf1–O12 2.078 → 2.184"], "columns": "atom | place at x = 0, in Å from the defect's middle | move to x = 1, in Å | moments at x = 0 and 1, in μB | Bader charges likewise", "nearest_atoms": ["O1 | 0.26 0.35 -1.22 | 0.08 0.01 0.16 | 0.48 0.00 | -0.38 -0.71", "Sr1 | -1.58 1.07 0.42 | 0.06 -0.02 -0.04 | 0.01 0.00 | 1.59 1.59", "Sr2 | 1.23 -1.55 0.11 | 0.02 0.02 -0.06 | 0.02 0.00 | 1.58 1.58", "O2 | 0.34 -0.65 -2.07 | 0.07 -0.05 0.03 | 0.36 0.00 | -0.48 -0.78", "Hf1 | 1.84 0.91 -2.70 | -0.11 -0.05 0.08 | 0.00 0.00 | 2.75 2.75", "O3 | 2.07 -3.03 1.58 | 0.00 0.00 0.00 | 0.00 0.00 | -1.40 -1.40", "O4 | -0.80 -2.42 -0.34 | -0.02 0.03 0.04 | 0.01 0.00 | -1.38 -1.38", "O5 | -0.38 2.84 -0.37 | -0.04 0.08 0.04 | 0.00 0.00 | -1.34 -1.34", "O6 | -2.45 -0.43 -1.15 | -0.02 0.01 -0.01 | 0.00 0.00 | -1.39 -1.39", "O7 | 2.45 -3.04 -1.25 | 0.03 -0.02 -0.01 | 0.00 0.00 | -1.40 -1.40", "O8 | -0.78 1.86 2.49 | 0.00 -0.01 0.00 | 0.00 0.00 | -1.36 -1.36", "O9 | 2.35 -0.23 1.72 | 0.01 0.00 0.01 | 0.00 0.00 | -1.42 -1.42", "O10 | -2.88 -0.49 1.67 | 0.01 0.00 -0.01 | 0.00 0.00 | -1.40 -1.40", "Hf2 | 0.94 0.89 2.80 | 0.00 -0.01 -0.01 | 0.00 0.00 | 2.69 2.69", "O11 | 0.05 1.94 -3.00 | -0.02 0.04 -0.03 | 0.05 0.00 | -1.33 -1.35", "O12 | 2.82 2.33 -3.85 | -0.02 -0.01 0.02 | 0.00 0.00 | -1.40 -1.41"]}, "curves_in_HSE06": {"columns": "x | Q in u½Å | the cell's energy in eV above its own minimum, of Sr_Hf–Sr_Hf(-1) | of Sr_Hf–Sr_Hf(-2). Brackets mark a point that the curve leaves out, as one charge's electrons are changing their state there or before it, and a dash one that wasn't obtained.", "points": ["-1.39 | -4.30 | 2.621 | 6.779", "-1.05 | -3.23 | 1.417 | 4.892", "-0.71 | -2.18 | 0.617 | 3.349", "-0.36 | -1.13 | 0.157 | 2.111", "0.00 | 0.00 | 0.000 | 1.118", "0.25 | 0.77 | 0.068 | 0.623", "0.50 | 1.54 | 0.257 | 0.275", "0.75 | 2.32 | 0.538 | 0.068", "1.00 | 3.09 | (0.778) | 0.000", "1.36 | 4.19 | (0.931) | 0.137", "1.75 | 5.40 | (1.367) | 0.596", "2.15 | 6.65 | – | 1.395", "2.58 | 7.97 | – | 2.589"]}, "host_crystal": {"primitive_cell_Å": ["5.1136 0.0000 -0.0068", "0.0000 5.1816 0.0000", "-0.8647 0.0000 5.2237"], "supercell_matrix": [[-1, 2, -1], [1, 2, 1], [2, -1, -1]], "nearest_image_Å": 12.4, "means_over_directions_in_r²SCAN": {"optical_permittivity": 4.55, "static_permittivity": 17.6, "mean_longitudinal_optical_phonon_meV": 83}, "masses_of_one_band_and_valley_in_HSE06": {"electron": {"density_of_states": 1.6, "harmonic_mean": 1.3}, "hole": {"density_of_states": 3.1, "harmonic_mean": 2.7}}}, "run_times": ["HSE06 relaxation and search for lower electronic states in our DFT code, 3 runs (144 atoms): 30 to 37 s each on one H100.", "HSE06 in our DFT code: both charges' relaxations, the points of both curves, and the searches for lower electronic states (144 atoms): 289 s on one H100.", "HSE06 relaxation of the perfect supercell, and band edges in the primitive cell, in our DFT code (144 atoms): 19 s on one H200.", "HSE06 electron–phonon couplings with the band edges in our DFT code (144 atoms): 119 s on one H100.", "DD-r²SCAN in our DFT code: both charges' relaxations, the points of both curves, and the searches for lower electronic states (144 atoms): 332 s on one H100.", "DD-r²SCAN relaxation of the perfect supercell, and band edges in the primitive cell, in our DFT code (144 atoms): 17 s on one H200.", "HISS in our DFT code: both charges' relaxations, the points of both curves, and the searches for lower electronic states (144 atoms): 323 s on one H100.", "HISS relaxation of the perfect supercell, and band edges in the primitive cell, in our DFT code (144 atoms): 49 s on one H200.", "r²SCAN in our DFT code: both charges' relaxations, the points of both curves, and the searches for lower electronic states (144 atoms): 1,182 s on 32 vCPUs (Intel Xeon 6975P-C).", "r²SCAN relaxation of the perfect supercell, and band edges in the primitive cell, in our DFT code (144 atoms): 20 s on 32 vCPUs (AMD EPYC)."]}